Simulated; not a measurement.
{"formula": "LiY(BH4)4", "space_group": "P-42m", "property": "Raman spectrum", "method": {"name": "harmonic modes at Γ, from force constants by displacements in r²SCAN+rVV10, and Born charges and Raman tensors by perturbation theory in r²SCAN, with Placzek's formula for a powder's areas at 532 nm and 300 K, off resonance", "program": "The DFT code, with our own scripts for the modes, their symmetries and their areas", "known_error": "In our tests on 40 insulators, half of 110 measured Raman lines were met within 1.4%, and nine in ten within 7%; the line of largest area was the one that is measured strongest in 8 of 10 crystals (whose spectra we took from memory), and no efficiency was set against a measured one."}, "notes": ["Strongest means of largest area. Widths aren't calculated, and a narrow line may stand taller.", "Only a few kinds of bond are examined in naming a mode's motion, so it may also stretch others.", "Polar modes are given at their transverse frequencies, with only the Raman area that is scattered within about 15 cm⁻¹ of those. Their longitudinal and oblique waves scatter at other frequencies, and are left out of the lines, the total and the shares.", "Stability away from Γ wasn't calculated.", "The remaining notes are on the crystal's structure and ground state.", "The gap in r²SCAN+rVV10 is typically 20 to 30% too narrow, by our tests."], "caution": "Some of these results are doubtful; see the notes after them.", "values": {"lines_allowed_by_symmetry": 41, "strongest_line_cm-1": 2340, "strongest_line_percent_of_area": 19, "strongest_line_efficiency_1e-9_per_cm_per_sr": 140, "total_efficiency_1e-9_per_cm_per_sr": 780, "lines": [{"frequency_cm-1": 84, "symmetry": "E", "area_percent_of_strongest": 6, "kinetic_energy_and_motion": "B 54%, H 44%; shifts BH₄ groups"}, {"frequency_cm-1": 119, "symmetry": "B2", "area_percent_of_strongest": 7, "kinetic_energy_and_motion": "B 31%, Li 28%, Y 27%"}, {"frequency_cm-1": 179, "symmetry": "B1", "area_percent_of_strongest": 28, "kinetic_energy_and_motion": "H 74%, B 26%; turns BH₄ groups"}, {"frequency_cm-1": 180, "symmetry": "E", "area_percent_of_strongest": 4, "kinetic_energy_and_motion": "B 52%, H 27%, Y 21%; shifts BH₄ groups"}, {"frequency_cm-1": 217, "symmetry": "A1", "area_percent_of_strongest": 65, "kinetic_energy_and_motion": "B 74%, H 26%; shifts BH₄ groups"}, {"frequency_cm-1": 217, "symmetry": "E", "area_percent_of_strongest": "<1", "kinetic_energy_and_motion": "H 78%, B 21%; turns BH₄ groups"}, {"frequency_cm-1": 225, "symmetry": "B1", "area_percent_of_strongest": 24, "kinetic_energy_and_motion": "H 55%, B 45%; shifts BH₄ groups"}, {"frequency_cm-1": 244, "symmetry": "B2", "area_percent_of_strongest": "<1", "kinetic_energy_and_motion": "Li 67%, B 25%"}, {"frequency_cm-1": 301, "symmetry": "E", "area_percent_of_strongest": 1, "kinetic_energy_and_motion": "Li 91%"}, {"frequency_cm-1": 426, "symmetry": "B2", "area_percent_of_strongest": "<1", "kinetic_energy_and_motion": "B 64%, H 23%; shifts BH₄ groups"}, {"frequency_cm-1": 427, "symmetry": "E", "area_percent_of_strongest": "<1", "kinetic_energy_and_motion": "B 60%, H 22%, Y 18%; shifts BH₄ groups"}, {"frequency_cm-1": 474, "symmetry": "A1", "area_percent_of_strongest": 51, "kinetic_energy_and_motion": "B 78%, H 22%; shifts BH₄ groups"}, {"frequency_cm-1": 476, "symmetry": "E", "area_percent_of_strongest": "<1", "kinetic_energy_and_motion": "H 91%; turns BH₄ groups"}, {"frequency_cm-1": 512, "symmetry": "B1", "area_percent_of_strongest": "<1", "kinetic_energy_and_motion": "H 94%; turns BH₄ groups"}, {"frequency_cm-1": 558, "symmetry": "E", "area_percent_of_strongest": 1, "kinetic_energy_and_motion": "H 96%; turns BH₄ groups"}, {"frequency_cm-1": 582, "symmetry": "B2", "area_percent_of_strongest": 2, "kinetic_energy_and_motion": "H 96%; turns BH₄ groups"}, {"frequency_cm-1": 611, "symmetry": "A1", "area_percent_of_strongest": "<1", "kinetic_energy_and_motion": "H 97%; turns BH₄ groups"}, {"frequency_cm-1": 1071, "symmetry": "B1", "area_percent_of_strongest": "<1", "kinetic_energy_and_motion": "H 86%; bends BH₄ groups"}, {"frequency_cm-1": 1071, "symmetry": "E", "area_percent_of_strongest": "<1", "kinetic_energy_and_motion": "H 86%; bends BH₄ groups"}, {"frequency_cm-1": 1115, "symmetry": "E", "area_percent_of_strongest": "<1", "kinetic_energy_and_motion": "H 85%; bends BH₄ groups"}, {"frequency_cm-1": 1116, "symmetry": "A1", "area_percent_of_strongest": 3, "kinetic_energy_and_motion": "H 86%; bends BH₄ groups"}, {"frequency_cm-1": 1131, "symmetry": "B2", "area_percent_of_strongest": "<1", "kinetic_energy_and_motion": "H 85%; bends BH₄ groups"}, {"frequency_cm-1": 1198, "symmetry": "B2", "area_percent_of_strongest": 2, "kinetic_energy_and_motion": "H 86%; bends BH₄ groups"}, {"frequency_cm-1": 1204, "symmetry": "E", "area_percent_of_strongest": 1, "kinetic_energy_and_motion": "H 88%; bends BH₄ groups"}, {"frequency_cm-1": 1237, "symmetry": "A1", "area_percent_of_strongest": 6, "kinetic_energy_and_motion": "H 90%; bends BH₄ groups"}, {"frequency_cm-1": 1251, "symmetry": "E", "area_percent_of_strongest": 11, "kinetic_energy_and_motion": "H 99%; bends BH₄ groups"}, {"frequency_cm-1": 1265, "symmetry": "B1", "area_percent_of_strongest": 2, "kinetic_energy_and_motion": "H 100%; bends BH₄ groups"}, {"frequency_cm-1": 1353, "symmetry": "E", "area_percent_of_strongest": 10, "kinetic_energy_and_motion": "H 98%; bends BH₄ groups"}, {"frequency_cm-1": 1362, "symmetry": "B2", "area_percent_of_strongest": 6, "kinetic_energy_and_motion": "H 98%; bends BH₄ groups"}, {"frequency_cm-1": 1371, "symmetry": "A1", "area_percent_of_strongest": "<1", "kinetic_energy_and_motion": "H 98%; bends BH₄ groups"}, {"frequency_cm-1": 2269, "symmetry": "E", "area_percent_of_strongest": "<1", "kinetic_energy_and_motion": "H 95%; stretches B–H"}, {"frequency_cm-1": 2276, "symmetry": "A1", "area_percent_of_strongest": 67, "kinetic_energy_and_motion": "H 95%; stretches B–H"}, {"frequency_cm-1": 2276, "symmetry": "B2", "area_percent_of_strongest": 1, "kinetic_energy_and_motion": "H 96%; stretches B–H"}, {"frequency_cm-1": 2330, "symmetry": "E", "area_percent_of_strongest": "<1", "kinetic_energy_and_motion": "H 95%; stretches B–H"}, {"frequency_cm-1": 2336, "symmetry": "B2", "area_percent_of_strongest": 3, "kinetic_energy_and_motion": "H 94%; stretches B–H"}, {"frequency_cm-1": 2340, "symmetry": "A1", "area_percent_of_strongest": 100, "kinetic_energy_and_motion": "H 96%; stretches B–H"}, {"frequency_cm-1": 2355, "symmetry": "E", "area_percent_of_strongest": 8, "kinetic_energy_and_motion": "H 91%; stretches B–H antisymmetrically"}, {"frequency_cm-1": 2366, "symmetry": "B1", "area_percent_of_strongest": 4, "kinetic_energy_and_motion": "H 91%; stretches B–H antisymmetrically"}, {"frequency_cm-1": 2566, "symmetry": "E", "area_percent_of_strongest": 21, "kinetic_energy_and_motion": "H 91%; stretches B–H antisymmetrically"}, {"frequency_cm-1": 2578, "symmetry": "B2", "area_percent_of_strongest": 28, "kinetic_energy_and_motion": "H 91%; stretches B–H antisymmetrically"}, {"frequency_cm-1": 2587, "symmetry": "A1", "area_percent_of_strongest": 70, "kinetic_energy_and_motion": "H 91%; stretches B–H antisymmetrically"}], "optical_modes_by_where_symmetry_allows_them": {"Raman": "9A1 + 6B1", "Raman and infrared": "10B2 + 16E", "neither Raman nor infrared": "6A2"}, "mean_electronic_permittivity": 2.52}, "structure": {"cell": {"a": 6.128, "c": 5.538}, "sites": [["Li", "1a", 0, 0, 0], ["Y", "1d", 0.5, 0.5, 0], ["B", "4n", 0.2517, 0.2517, 0.2197], ["H", "4n", 0.131, 0.131, 0.3258], ["H", "4n", 0.2344, 0.2344, 0.9974], ["H", "8o", 0.2131, 0.4442, 0.2664]], "relaxed_in": "r²SCAN+rVV10", "starting_structure": "a calculated one from the Materials Project"}, "ground_state": {"method": "r²SCAN+rVV10", "program": "dft", "energy_above_hull_meV_per_atom": 15, "magnetic_order": "none"}, "notes_on_the_results": {"notes": ["The line at 2587 cm⁻¹ is 70% as strong as the strongest, so the calculation's error could make them change places.", "In the vibration at 2340 cm⁻¹, with the largest move of an atom taken as 0.1 Å, the first-order changes of length include −0.02 to +0.10 Å for B–H (1.20 to 1.24 Å long, and changing most at 1.23) and 0.00 to +0.02 Å for Y–H (2.30 to 2.32 Å long).", "For the three strongest lines, the sites with at least 15% of the kinetic energy are: H3 (93%) in the A1 line at 2340 cm⁻¹; H1 (89%) in the A1 line at 2587 cm⁻¹; H2 (92%) in the A1 line at 2276 cm⁻¹. An element's sites are numbered in the structure's order.", "The remaining notes are on the crystal's structure and ground state.", "The crystal's relaxation began in space group P-42c with 44 atoms in the primitive cell, and ended within 0.03 Å of the higher symmetry of space group P-42m."]}, "run_times": {"this_property": ["r²SCAN+rVV10 finite-difference Γ-point phonons with their ground state (22 atoms, 48 k-points): 29 s on 16 vCPUs (AMD EPYC).", "r²SCAN DFPT permittivity and Born charges with their ground state (22 atoms, 48 k-points, further k-points of its own for the field's response): 8 s on 16 vCPUs (AMD EPYC).", "r²SCAN DFPT Raman tensors and χ⁽²⁾ with their ground state (22 atoms, 3×3×3 k-mesh, 4×4×4 k-mesh for the density and further k-points of its own for the field's response): 13 s on 16 vCPUs (AMD EPYC).", "Together these used 13 vCPU-minutes."]}}